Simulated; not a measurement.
{"formula": "Zn", "space_group": "P6_3/mmc", "property": "the elastic constants, and the bulk, shear and Young's moduli", "method": {"name": "small strains, starting from the crystal as relaxed in SCAN", "program": "VASP 6.6.1", "run_in": "SCAN", "as_run": ["VASP strained the relaxed crystal, in SCAN."], "by_quantity": ["bulk modulus: SCAN, Hill's mean"], "in_general": "The cell is strained slightly along each independent direction, its atoms are relaxed, and the elastic constants are read from the stresses, in the ground state's own method and magnetic order. The moduli are Hill's means for a dense polycrystal at 0 K. They say how a perfect crystal gives at first, and nothing of when it yields or breaks. Our DFT code, VASP or ABINIT gives the forces and stresses, and our own scripts fit the constants to them. Outside our DFT code they also relax the atoms, and they correct VASP's stress for its cutoff."}, "notes": ["VASP strained the relaxed crystal, in SCAN."], "caution": "Some of these results are doubtful; see the notes after them.", "structure": {"cell": {"a": 2.575, "c": 4.952}, "sites": [["Zn", "2c", "1/3", "2/3", 0.25]], "relaxed_in": "SCAN", "starting_structure": "a measured one from the Crystallography Open Database"}, "values": {"bulk_modulus_in_GPa": 79, "shear_modulus_in_GPa": 47, "Young's_modulus_in_GPa": 117}, "notes_on_the_results": {"notes": ["Elastic constants in GPa (atoms relaxed under strains of about 2%, x along a and y in the plane of a and b): C₁₁ = 229, C₁₂ = 60.4, C₁₃ = 59.6, C₃₃ = 60.6, C₄₄ = 39.2.", "A polycrystal, by Hill's mean: bulk modulus 79.1 GPa, shear modulus 46.7 GPa, Young's modulus 117 GPa, Poisson's ratio 0.25. The crystal is so anisotropic that the mean is only a rough guide, since Reuss's and Voigt's bounds put the bulk modulus between 60.6 and 97.6 GPa and the shear modulus between 38.3 and 55.2 GPa."]}, "run_times": {"this_calculation": ["The learned potential PET-OMat, finite-difference Hessian to precondition DFT's relaxation, 4 runs (2 atoms): 1 to 11 s each on 4 vCPUs (Intel Xeon), summing to 22 s.", "VASP, SCAN relaxation in a fixed cell for the elastic constants, 2 runs (2 atoms, 17,408 k-points, 1 step): 79 s to 2.1 min each on 16 vCPUs.", "VASP, SCAN relaxation in a fixed cell for the elastic constants, 2 runs (2 atoms, 17,408 k-points): 13 min (4 steps) and 15 min (6 steps) on 32 vCPUs.", "Together these used 16 vCPU-hours."]}}